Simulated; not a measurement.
{"formula": "LaIn2", "space_group": "Imma", "property": "electric field gradients and quadrupole couplings", "method": {"name": "r²SCAN", "program": "dft", "known_error": "In our tests on 74 crystals, none a known magnet or with a U, 83 quadrupole couplings lay typically 10% from the measured ones, but small ones can be far off, and in four salts with nearly degenerate d orbitals Fe's Mössbauer splittings were mostly 1.6 to 3 times too large."}, "notes": ["The gradients are for atoms at rest. Vzz is the tensor's principal value of largest size. A coupling is the size of eQVzz/h, for the isotope's tabulated quadrupole moment Q (Stone, IAEA, INDC(NDS)-0833, 2021).", "Spin–orbit coupling is left out, which can move the gradients at and beside In. In our tests it moved some heavy elements' by next to nothing, and Bi's in Bi₂Se₃ by over half.", "The gradients are those of the magnetic state, whose order, uneven filling of the orbitals or slight distortion can give a site a gradient or an asymmetry that the structure's symmetry forbids. Where it makes a site's atoms differ, the largest is given. An NQR line leaves out the hyperfine field of that order, which would split it."], "caution": "Some of these results are doubtful; see the notes after them.", "values": {"sites": {"La": {"Vzz_1e21_V_per_m2": 1.27, "asymmetry": 0.61, "isotope": "139La", "quadrupole_coupling_size_MHz": 6.32, "highest_NQR_line_MHz": 1.3}, "In": {"Vzz_1e21_V_per_m2": 7.46, "asymmetry": 0.29, "Vzz_axis": "at 62° to its shortest bond (to In)", "isotope": "115In", "quadrupole_coupling_size_MHz": 139, "highest_NQR_line_MHz": 23.1}}}, "structure": {"cell": {"a": 4.778, "b": 7.749, "c": 9.223}, "sites": [["La", "4e", 0, 0.25, 0.0598], ["In", "8h", 0, 0.0536, 0.6598]], "relaxed_in": "r²SCAN", "starting_structure": "a calculated one from the Materials Project"}, "ground_state": {"method": "r²SCAN", "program": "dft", "energy_above_hull_meV_per_atom": 0, "magnetic_order": "ferromagnetic"}, "notes_on_the_results": {"notes": ["By Löwdin's projections, In's p orbital along the axis of Vzz holds 0.67 electrons, and the two across it 0.76 each on average. These counts move charge from anions to cations, so they compare only between sites with like neighbours, and to about 0.03 electron. So small an imbalance says little about the gradient.", "At La, a coarser mesh of k-points may change the gradient by up to a quarter, or by 0.04 × 10²¹ V/m² where it is small.", "The remaining notes are on the crystal's structure and ground state.", "Learned potentials relaxed some other structures of this formula and put them higher, and DFT didn't calculate them, so one may still be lower.", "DFT often gives a metal weak moments that the real one lacks, so this one's may not be real."]}, "run_times": {"this_property": ["r²SCAN single point with electric field gradients, 2 runs (6 atoms, spin-polarised): 19 s (1,215 k-points) and 54 s (2,400 k-points) on 16 vCPUs (AMD EPYC).", "r²SCAN single point (6 atoms, 576 k-points, spin-polarised): 17 s on 16 vCPUs (AMD EPYC).", "Together these used 24 vCPU-minutes."]}}